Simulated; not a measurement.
{"formula": "YHfZr2P4", "space_group": "P2/m", "property": "relaxed structure and formation energy", "method": {"name": "r²SCAN", "program": "dft", "known_error": "On compounds other than oxides and halides in our tests, it missed measured formation enthalpies by 0.06 eV per atom and volumes by 1.6% on average. Its competing phases and elements may have used any of our builds. Put on one zero, their energies agreed within 0.13 meV per atom in nine of ten, but about one magnetic run in fifty ended in another state."}, "notes": ["A learned potential took the relaxation's first steps, and DFT finished it. No distortion of lower symmetry was looked for, except any that an order of spins or orbitals brings, so the crystal may be unstable against one.", "The values with spin–orbit coupling rest on a further run, with no atom moved. All the others leave it out.", "The hull is built from a list of measured and predicted phases of these elements, in the same method. Most of those were relaxed by a learned potential and then loosely by DFT, which in a few left the potential's cell as it was.", "In our tests the cohesive energies of 22 transition metals missed by 0.4 eV per atom on average, and a compound carries its elements' errors in proportion.", "The states at the Fermi level are averaged over about 0.1 eV.", "A label such as Zr1 counts that element's sites, in the structure's order.", "Our list of phases has no other structure of this formula, so none was compared."], "values": {"formation_energy_eV_per_atom": -1.552, "energy_above_hull_meV_per_atom": 56, "cohesive_energy_eV_per_atom": 5.98, "band_gap_eV": 0.0, "states_at_fermi_level_per_eV_per_atom": 0.4, "unenhanced_sommerfeld_coefficient_mJ_per_K2_per_mol_of_atoms": 0.93, "density_g_per_cm3": 6.19, "volume_Å3_per_atom": 19.24, "magnetic_order": "none", "formation_energy_with_spin_orbit_eV_per_atom": -1.551, "band_gap_with_spin_orbit_eV": 0.0, "states_at_fermi_level_with_spin_orbit_per_eV_per_atom": 0.4, "dimensions_of_bonding": 3, "is_polar": false, "nearest_neighbours_Å": {"Zr–P": 2.63, "Hf–P": 2.66, "Y–P": 2.73}, "neighbours": {"Y": "6 P at 2.73 Å [YP₆ octahedron]", "Hf": "6 P at 2.66 Å, 2 Hf at 3.78 Å, 4 Y at 3.79 Å and 6 Zr (4 at 3.79 and 2 at 3.80 Å) [HfP₆ octahedron]", "Zr1": "6 P at 2.70 Å, 6 Zr (2 at 3.78 and 4 at 3.79 Å), 4 Y at 3.79 Å and 2 Hf at 3.80 Å [ZrP₆ octahedron]", "Zr2": "6 P at 2.63 Å, 6 Zr (2 at 3.78 and 4 at 3.79 Å), 4 Hf at 3.79 Å and 2 Y at 3.80 Å [ZrP₆ octahedron]", "P1": "3 Zr (1 at 2.63 and 2 at 2.70 Å), 2 Hf at 2.66 Å and 1 Y at 2.73 Å", "P2": "3 Zr (2 at 2.63 and 1 at 2.70 Å), 1 Hf at 2.66 Å and 2 Y at 2.73 Å"}, "shortest_distances_of_other_pairs_Å": {"Y–Y": 3.78}, "lowest_mixture_of_other_formulas": [{"formula": "HfZrP2", "space_group": "P6_3mc", "share_of_atoms": 0.5, "formation_energy_eV_per_atom": -1.501, "structure_is_from": "OQMD"}, {"formula": "YP", "space_group": "Fm-3m", "share_of_atoms": 0.25, "formation_energy_eV_per_atom": -1.872, "structure_is_from": "the Materials Project"}, {"formula": "ZrP", "space_group": "P6_3/mmc", "share_of_atoms": 0.25, "formation_energy_eV_per_atom": -1.557, "structure_is_from": "the Materials Project"}], "energy_above_that_mixture_meV_per_atom": 56}, "structure": {"cell": {"a": 6.565, "b": 3.783, "c": 6.567, "beta": 109.28}, "sites": [["Y", "1a", 0, 0, 0], ["Hf", "1e", 0.5, 0.5, 0], ["Zr", "1f", 0, 0.5, 0.5], ["Zr", "1g", 0.5, 0, 0.5], ["P", "2m", 0.2578, 0, 0.7488], ["P", "2n", 0.261, 0.5, 0.2575]], "relaxed_in": "r²SCAN", "before_relaxation": {"source": "a calculated one from the Alexandria database", "space_group": "P2/m", "cell": {"a": 6.573, "b": 3.784, "c": 6.578, "beta": 109.34}, "sites": [["Y", "1a", 0, 0, 0], ["Hf", "1e", 0.5, 0.5, 0], ["Zr", "1f", 0, 0.5, 0.5], ["Zr", "1g", 0.5, 0, 0.5], ["P", "2m", 0.2578, 0, 0.7492], ["P", "2n", 0.2605, 0.5, 0.2569]]}}, "notes_on_the_results": {"notes": ["Through its 6 P, Y shares edges with 2 Y, 4 Hf and 6 Zr, and corners with 6 Zr. Through its 6 P, Hf shares edges with 4 Y, 2 Hf and 6 Zr, and corners with 6 Zr. Through its 6 P, Zr1 shares edges with 4 Y, 2 Hf and 6 Zr, and corners with 6 Hf. Through its 6 P, Zr2 shares edges with 2 Y, 4 Hf and 6 Zr, and corners with 6 Y.", "The formation energy is relative to hcp Y (ferromagnetic in r²SCAN, unlike the real metal; the moments lower that metal by about 40 meV per Y atom), hcp Hf, ω-Zr (lower in r²SCAN than its usual form) and black P (measured enthalpies usually start from red P or else from white P, which lies higher).", "No lower state came from starting with parallel or opposed spins."]}, "run_times": {"relaxation_and_ground_state": ["The learned potential PET-MAD, first guess at the structure, which DFT may not use (8 atoms): 11 s on 4 vCPUs (AMD EPYC).", "r²SCAN single point, 9 runs (8 atoms): from 11 s (224 k-points, light settings) to 33 s (224 k-points, spin-polarised, light settings) on 4 vCPUs, summing to 2.9 min.", "r²SCAN single point, 5 runs: from 8 s (8 atoms, 616 k-points) to 20 s (16 atoms, 120 k-points, spin-polarised, light settings) on 16 vCPUs (AMD EPYC), summing to 72 s.", "r²SCAN relaxation (8 atoms, 250 k-points, 4 steps): 8 s on 16 vCPUs (AMD EPYC).", "r²SCAN single point with band energies (8 atoms, 288 k-points, bands at 394 k-points): 11 s on 16 vCPUs (Intel Xeon).", "r²SCAN single point with density of states (8 atoms, 128 k-points, 1,024-point k-mesh for the density of states): 10 s on 16 vCPUs (AMD EPYC).", "r²SCAN+SOC single point with density of states (8 atoms, 128 k-points, 1,024-point k-mesh for the density of states): 19 s on 16 vCPUs (AMD EPYC).", "Together these used 44 vCPU-minutes."]}}